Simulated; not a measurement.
{"series": "on bare Si(100), with buckled dimers (p(2×2)): a precursor of Zr dissociates at its bond to NMe₂", "what_changes": "the rest of the precursor", "about": "These values are gathered from the members' own records, and the series may have further members that aren't given here. A pair of members is compared in the methods that have both. The methods disagree on it if two put it in opposite orders, each by more than any stated margin, and it's otherwise too close to tell if one is within that margin. Signs are counted likewise. A percentage is null where the mean size is within the margin. Agreement between methods doesn't show that they're right.", "quantities": [{"quantity": "the barrier from the lowest earlier minimum on the surface to the saddle, in eV", "methods_and_checks": ["Plane-wave PAW DFT on slabs in VASP 6.6.1, with no zero-point terms. A learned potential proposed the structures, r²SCAN+rVV10 converged them, and any other method is a single point on those. This sort of step missed our check against measurements. Against 2 measured activation energies of water's and methanol's sticking on Si(001), with zero-point terms added, r²SCAN+rVV10 was off by 0.45 eV on average (123% of their mean size), and too low in each. On the same structures the error was 0.27 eV (74%) in HSE06-D3(BJ), 0.33 eV (92%) in rev-vdW-DF2, 0.15 eV (40%) in RPBE. An apparent activation energy of sticking is only a rough measure of the saddle's energy from the gas. No precursor was checked. These checks, and any counts of repeated searches, are from calculations in our DFT code, another code. On our DFT code's structures for 81 cases, VASP's barriers and energies differed from that code's by a mean 0.016 eV in r²SCAN+rVV10 (1.4% of their mean size), by 0.009 eV or less in HSE06-D3(BJ) and RPBE (under 1%), and by 0.031 eV in rev-vdW-DF2 (3%). In the 38 quickest of 64 cases that were repeated whole, r²SCAN+rVV10's values differed by a median 0.013 eV (1%). But three of those searches ended with another path or site, and had values up to fourfold, or 1.5 eV, apart. RPBE has no dispersion term, so can put a state that dispersion binds, as it does a large adsorbed molecule, far too high. The methods' agreement is therefore also counted without it."], "members": [{"member": "Zr(NMe₂)₄", "note": "Its own record lists a doubt. Its saddle is very loose, or another motion's.", "r²SCAN+rVV10": 0.42, "HSE06-D3(BJ)": 0.28, "rev-vdW-DF2": 0.44, "RPBE": 0.48}, {"member": "ZrCp(NMe₂)₃", "note": "Its own record lists a doubt.", "r²SCAN+rVV10": 0.45, "HSE06-D3(BJ)": 0.4, "rev-vdW-DF2": 0.46, "RPBE": 0.47}], "agreement": {"margin": 0.03, "all methods but RPBE": {"on_each_member's_sign": {"agree": 2, "disagree": 0}, "on_each_pair's_order": {"agree": 0, "disagree": 0, "too_close_to_tell": 1}}, "all methods": {"on_each_member's_sign": {"agree": 2, "disagree": 0}, "on_each_pair's_order": {"agree": 0, "disagree": 0, "too_close_to_tell": 1}}, "HSE06-D3(BJ) against r²SCAN+rVV10": {"on_each_member's_sign": {"agree": 2, "disagree": 0}, "on_each_pair's_order": {"agree": 0, "disagree": 0, "too_close_to_tell": 1}, "mean_difference": -0.095, "mean_absolute_difference_as_percent_of_the_mean_size": 21.8, "mean_absolute_difference_in_changes_between_members_as_percent_of_their_mean_size": 300.0}, "rev-vdW-DF2 against r²SCAN+rVV10": {"on_each_member's_sign": {"agree": 2, "disagree": 0}, "on_each_pair's_order": {"agree": 0, "disagree": 0, "too_close_to_tell": 1}, "mean_difference": 0.015, "mean_absolute_difference_as_percent_of_the_mean_size": 3.4, "mean_absolute_difference_in_changes_between_members_as_percent_of_their_mean_size": 33.3}, "RPBE against r²SCAN+rVV10": {"on_each_member's_sign": {"agree": 2, "disagree": 0}, "on_each_pair's_order": {"agree": 0, "disagree": 0, "too_close_to_tell": 1}, "mean_difference": 0.04, "mean_absolute_difference_as_percent_of_the_mean_size": 9.2, "mean_absolute_difference_in_changes_between_members_as_percent_of_their_mean_size": 133.3}}}, {"quantity": "the largest rise on the whole way from the reactants to the products, any desorption included, in eV", "methods_and_checks": ["Plane-wave PAW DFT on slabs in VASP 6.6.1, with no zero-point terms. A learned potential proposed the structures, r²SCAN+rVV10 converged them, and any other method is a single point on those. This sort of step missed our check against measurements. Against 2 measured activation energies of water's and methanol's sticking on Si(001), with zero-point terms added, r²SCAN+rVV10 was off by 0.45 eV on average (123% of their mean size), and too low in each. On the same structures the error was 0.27 eV (74%) in HSE06-D3(BJ), 0.33 eV (92%) in rev-vdW-DF2, 0.15 eV (40%) in RPBE. An apparent activation energy of sticking is only a rough measure of the saddle's energy from the gas. No precursor was checked. These checks, and any counts of repeated searches, are from calculations in our DFT code, another code. On our DFT code's structures for 81 cases, VASP's barriers and energies differed from that code's by a mean 0.016 eV in r²SCAN+rVV10 (1.4% of their mean size), by 0.009 eV or less in HSE06-D3(BJ) and RPBE (under 1%), and by 0.031 eV in rev-vdW-DF2 (3%). In the 38 quickest of 64 cases that were repeated whole, r²SCAN+rVV10's values differed by a median 0.013 eV (1%). But three of those searches ended with another path or site, and had values up to fourfold, or 1.5 eV, apart. RPBE has no dispersion term, so can put a state that dispersion binds, as it does a large adsorbed molecule, far too high. The methods' agreement is therefore also counted without it."], "members": [{"member": "Zr(NMe₂)₄", "note": "Its own record lists a doubt. Its saddle is very loose, or another motion's.", "r²SCAN+rVV10": 0.42, "HSE06-D3(BJ)": 0.28, "rev-vdW-DF2": 0.44, "RPBE": 0.48}, {"member": "ZrCp(NMe₂)₃", "note": "Its own record lists a doubt.", "r²SCAN+rVV10": 0.45, "HSE06-D3(BJ)": 0.4, "rev-vdW-DF2": 0.46, "RPBE": 0.47}], "agreement": {"margin": 0.03, "all methods but RPBE": {"on_each_member's_sign": {"agree": 2, "disagree": 0}, "on_each_pair's_order": {"agree": 0, "disagree": 0, "too_close_to_tell": 1}}, "all methods": {"on_each_member's_sign": {"agree": 2, "disagree": 0}, "on_each_pair's_order": {"agree": 0, "disagree": 0, "too_close_to_tell": 1}}, "HSE06-D3(BJ) against r²SCAN+rVV10": {"on_each_member's_sign": {"agree": 2, "disagree": 0}, "on_each_pair's_order": {"agree": 0, "disagree": 0, "too_close_to_tell": 1}, "mean_difference": -0.095, "mean_absolute_difference_as_percent_of_the_mean_size": 21.8, "mean_absolute_difference_in_changes_between_members_as_percent_of_their_mean_size": 300.0}, "rev-vdW-DF2 against r²SCAN+rVV10": {"on_each_member's_sign": {"agree": 2, "disagree": 0}, "on_each_pair's_order": {"agree": 0, "disagree": 0, "too_close_to_tell": 1}, "mean_difference": 0.015, "mean_absolute_difference_as_percent_of_the_mean_size": 3.4, "mean_absolute_difference_in_changes_between_members_as_percent_of_their_mean_size": 33.3}, "RPBE against r²SCAN+rVV10": {"on_each_member's_sign": {"agree": 2, "disagree": 0}, "on_each_pair's_order": {"agree": 0, "disagree": 0, "too_close_to_tell": 1}, "mean_difference": 0.04, "mean_absolute_difference_as_percent_of_the_mean_size": 9.2, "mean_absolute_difference_in_changes_between_members_as_percent_of_their_mean_size": 133.3}}}, {"quantity": "the saddle's energy from the gas, in eV", "methods_and_checks": ["Plane-wave PAW DFT on slabs in VASP 6.6.1, with no zero-point terms. A learned potential proposed the structures, r²SCAN+rVV10 converged them, and any other method is a single point on those. This sort of step missed our check against measurements. Against 2 measured activation energies of water's and methanol's sticking on Si(001), with zero-point terms added, r²SCAN+rVV10 was off by 0.45 eV on average (123% of their mean size), and too low in each. On the same structures the error was 0.27 eV (74%) in HSE06-D3(BJ), 0.33 eV (92%) in rev-vdW-DF2, 0.15 eV (40%) in RPBE. An apparent activation energy of sticking is only a rough measure of the saddle's energy from the gas. No precursor was checked. These checks, and any counts of repeated searches, are from calculations in our DFT code, another code. On our DFT code's structures for 81 cases, VASP's barriers and energies differed from that code's by a mean 0.016 eV in r²SCAN+rVV10 (1.4% of their mean size), by 0.009 eV or less in HSE06-D3(BJ) and RPBE (under 1%), and by 0.031 eV in rev-vdW-DF2 (3%). In the 38 quickest of 64 cases that were repeated whole, r²SCAN+rVV10's values differed by a median 0.013 eV (1%). But three of those searches ended with another path or site, and had values up to fourfold, or 1.5 eV, apart. RPBE has no dispersion term, so can put a state that dispersion binds, as it does a large adsorbed molecule, far too high. The methods' agreement is therefore also counted without it."], "members": [{"member": "Zr(NMe₂)₄", "note": "Its own record lists a doubt. Its saddle is very loose, or another motion's.", "r²SCAN+rVV10": -4.07, "HSE06-D3(BJ)": -4.27, "rev-vdW-DF2": -3.64, "RPBE": -1.15}, {"member": "ZrCp(NMe₂)₃", "note": "Its own record lists a doubt.", "r²SCAN+rVV10": -3.22, "HSE06-D3(BJ)": -3.43, "rev-vdW-DF2": -2.85, "RPBE": -0.29}], "agreement": {"margin": 0.03, "all methods but RPBE": {"on_each_member's_sign": {"agree": 2, "disagree": 0}, "on_each_pair's_order": {"agree": 1, "disagree": 0}}, "all methods": {"on_each_member's_sign": {"agree": 2, "disagree": 0}, "on_each_pair's_order": {"agree": 1, "disagree": 0}}, "HSE06-D3(BJ) against r²SCAN+rVV10": {"on_each_member's_sign": {"agree": 2, "disagree": 0}, "on_each_pair's_order": {"agree": 1, "disagree": 0}, "mean_difference": -0.205, "mean_absolute_difference_as_percent_of_the_mean_size": 5.6, "mean_absolute_difference_in_changes_between_members_as_percent_of_their_mean_size": 1.2}, "rev-vdW-DF2 against r²SCAN+rVV10": {"on_each_member's_sign": {"agree": 2, "disagree": 0}, "on_each_pair's_order": {"agree": 1, "disagree": 0}, "mean_difference": 0.4, "mean_absolute_difference_as_percent_of_the_mean_size": 11.0, "mean_absolute_difference_in_changes_between_members_as_percent_of_their_mean_size": 7.1}, "RPBE against r²SCAN+rVV10": {"on_each_member's_sign": {"agree": 2, "disagree": 0}, "on_each_pair's_order": {"agree": 1, "disagree": 0}, "mean_difference": 2.93, "mean_absolute_difference_as_percent_of_the_mean_size": 80.2, "mean_absolute_difference_in_changes_between_members_as_percent_of_their_mean_size": 1.2}}}, {"quantity": "the adsorption energy, in eV", "methods_and_checks": ["Plane-wave PAW DFT on slabs in VASP 6.6.1, with no zero-point terms. A learned potential proposed the structures, r²SCAN+rVV10 converged them, and any other method is a single point on those. This sort of step missed our check against measurements. Against 2 measured activation energies of water's and methanol's sticking on Si(001), with zero-point terms added, r²SCAN+rVV10 was off by 0.45 eV on average (123% of their mean size), and too low in each. On the same structures the error was 0.27 eV (74%) in HSE06-D3(BJ), 0.33 eV (92%) in rev-vdW-DF2, 0.15 eV (40%) in RPBE. An apparent activation energy of sticking is only a rough measure of the saddle's energy from the gas. No precursor was checked. These checks, and any counts of repeated searches, are from calculations in our DFT code, another code. On our DFT code's structures for 81 cases, VASP's barriers and energies differed from that code's by a mean 0.016 eV in r²SCAN+rVV10 (1.4% of their mean size), by 0.009 eV or less in HSE06-D3(BJ) and RPBE (under 1%), and by 0.031 eV in rev-vdW-DF2 (3%). In the 38 quickest of 64 cases that were repeated whole, r²SCAN+rVV10's values differed by a median 0.013 eV (1%). But three of those searches ended with another path or site, and had values up to fourfold, or 1.5 eV, apart. RPBE has no dispersion term, so can put a state that dispersion binds, as it does a large adsorbed molecule, far too high. The methods' agreement is therefore also counted without it."], "members": [{"member": "Zr(NMe₂)₄", "note": "Its own record lists a doubt.", "r²SCAN+rVV10": -4.49, "HSE06-D3(BJ)": -4.55, "rev-vdW-DF2": -4.08, "RPBE": -1.62}, {"member": "ZrCp(NMe₂)₃", "note": "Its own record lists a doubt.", "r²SCAN+rVV10": -3.67, "HSE06-D3(BJ)": -3.84, "rev-vdW-DF2": -3.31, "RPBE": -0.77}], "agreement": {"margin": 0.03, "all methods but RPBE": {"on_each_member's_sign": {"agree": 2, "disagree": 0}, "on_each_pair's_order": {"agree": 1, "disagree": 0}}, "all methods": {"on_each_member's_sign": {"agree": 2, "disagree": 0}, "on_each_pair's_order": {"agree": 1, "disagree": 0}}, "HSE06-D3(BJ) against r²SCAN+rVV10": {"on_each_member's_sign": {"agree": 2, "disagree": 0}, "on_each_pair's_order": {"agree": 1, "disagree": 0}, "mean_difference": -0.115, "mean_absolute_difference_as_percent_of_the_mean_size": 2.8, "mean_absolute_difference_in_changes_between_members_as_percent_of_their_mean_size": 13.4}, "rev-vdW-DF2 against r²SCAN+rVV10": {"on_each_member's_sign": {"agree": 2, "disagree": 0}, "on_each_pair's_order": {"agree": 1, "disagree": 0}, "mean_difference": 0.385, "mean_absolute_difference_as_percent_of_the_mean_size": 9.4, "mean_absolute_difference_in_changes_between_members_as_percent_of_their_mean_size": 6.1}, "RPBE against r²SCAN+rVV10": {"on_each_member's_sign": {"agree": 2, "disagree": 0}, "on_each_pair's_order": {"agree": 1, "disagree": 0}, "mean_difference": 2.88, "mean_absolute_difference_as_percent_of_the_mean_size": 70.7, "mean_absolute_difference_in_changes_between_members_as_percent_of_their_mean_size": 3.7}}}, {"quantity": "the reaction energy, in eV", "methods_and_checks": ["Plane-wave PAW DFT on slabs in VASP 6.6.1, with no zero-point terms. A learned potential proposed the structures, r²SCAN+rVV10 converged them, and any other method is a single point on those. This sort of step missed our check against measurements. Against 2 measured activation energies of water's and methanol's sticking on Si(001), with zero-point terms added, r²SCAN+rVV10 was off by 0.45 eV on average (123% of their mean size), and too low in each. On the same structures the error was 0.27 eV (74%) in HSE06-D3(BJ), 0.33 eV (92%) in rev-vdW-DF2, 0.15 eV (40%) in RPBE. An apparent activation energy of sticking is only a rough measure of the saddle's energy from the gas. No precursor was checked. These checks, and any counts of repeated searches, are from calculations in our DFT code, another code. On our DFT code's structures for 81 cases, VASP's barriers and energies differed from that code's by a mean 0.016 eV in r²SCAN+rVV10 (1.4% of their mean size), by 0.009 eV or less in HSE06-D3(BJ) and RPBE (under 1%), and by 0.031 eV in rev-vdW-DF2 (3%). In the 38 quickest of 64 cases that were repeated whole, r²SCAN+rVV10's values differed by a median 0.013 eV (1%). But three of those searches ended with another path or site, and had values up to fourfold, or 1.5 eV, apart. RPBE has no dispersion term, so can put a state that dispersion binds, as it does a large adsorbed molecule, far too high. The methods' agreement is therefore also counted without it."], "members": [{"member": "Zr(NMe₂)₄", "note": "Its own record lists a doubt.", "r²SCAN+rVV10": -5.42, "HSE06-D3(BJ)": -5.59, "rev-vdW-DF2": -4.93, "RPBE": -2.36}, {"member": "ZrCp(NMe₂)₃", "note": "Its own record lists a doubt.", "r²SCAN+rVV10": -5.11, "HSE06-D3(BJ)": -5.35, "rev-vdW-DF2": -4.66, "RPBE": -1.98}], "agreement": {"margin": 0.03, "all methods but RPBE": {"on_each_member's_sign": {"agree": 2, "disagree": 0}, "on_each_pair's_order": {"agree": 1, "disagree": 0}}, "all methods": {"on_each_member's_sign": {"agree": 2, "disagree": 0}, "on_each_pair's_order": {"agree": 1, "disagree": 0}}, "HSE06-D3(BJ) against r²SCAN+rVV10": {"on_each_member's_sign": {"agree": 2, "disagree": 0}, "on_each_pair's_order": {"agree": 1, "disagree": 0}, "mean_difference": -0.205, "mean_absolute_difference_as_percent_of_the_mean_size": 3.9, "mean_absolute_difference_in_changes_between_members_as_percent_of_their_mean_size": 22.6}, "rev-vdW-DF2 against r²SCAN+rVV10": {"on_each_member's_sign": {"agree": 2, "disagree": 0}, "on_each_pair's_order": {"agree": 1, "disagree": 0}, "mean_difference": 0.47, "mean_absolute_difference_as_percent_of_the_mean_size": 8.9, "mean_absolute_difference_in_changes_between_members_as_percent_of_their_mean_size": 12.9}, "RPBE against r²SCAN+rVV10": {"on_each_member's_sign": {"agree": 2, "disagree": 0}, "on_each_pair's_order": {"agree": 1, "disagree": 0}, "mean_difference": 3.1, "mean_absolute_difference_as_percent_of_the_mean_size": 58.8, "mean_absolute_difference_in_changes_between_members_as_percent_of_their_mean_size": 22.6}}}]}